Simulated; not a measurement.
{"formula": "NiPdGe2", "space_group": "P2_1/m", "property": "relaxed structure and formation energy", "method": {"name": "r²SCAN", "program": "dft", "known_error": "On alloys and other crystals with few anions or none in our tests, it missed measured formation enthalpies by 0.05 eV per atom and volumes by 1.5% on average. Its competing phases and elements may have used any of our builds. Put on one zero, their energies agreed within 0.13 meV per atom in nine of ten, but about one magnetic run in fifty ended in another state."}, "notes": ["A learned potential took the relaxation's first steps, and DFT finished it. No distortion of lower symmetry was looked for, except any that an order of spins or orbitals brings, so the crystal may be unstable against one.", "The hull is built from a list of measured and predicted phases of these elements, in the same method. Most of those were relaxed by a learned potential and then loosely by DFT, which in a few left the potential's cell as it was.", "In our tests the cohesive energies of 22 transition metals missed by 0.4 eV per atom on average, and a compound carries its elements' errors in proportion.", "The states at the Fermi level are averaged over about 0.1 eV.", "A label such as Ge1 counts that element's sites, in the structure's order."], "values": {"formation_energy_eV_per_atom": -0.325, "energy_above_hull_meV_per_atom": 16, "cohesive_energy_eV_per_atom": 4.45, "band_gap_eV": 0.0, "states_at_fermi_level_per_eV_per_atom": 0.35, "unenhanced_sommerfeld_coefficient_mJ_per_K2_per_mol_of_atoms": 0.83, "density_g_per_cm3": 8.74, "volume_Å3_per_atom": 14.74, "magnetic_order": "none", "dimensions_of_bonding": 3, "is_polar": false, "nearest_neighbours_Å": {"Ni–Ge": 2.33, "Pd–Ge": 2.5}, "neighbours": {"Ni": "6 Ge at 2.33 to 2.55 Å, 2 Pd at 2.84 and 2.88 Å and 2 Ni at 2.91 Å", "Pd": "6 Ge at 2.50 to 2.62 Å, 2 Ni at 2.84 and 2.88 Å and 2 Pd at 2.94 Å", "Ge1": "3 Ni (2 at 2.42 and 1 at 2.55 Å), 3 Pd (1 at 2.50 and 2 at 2.62 Å) and 2 Ge at 2.79 Å", "Ge2": "3 Ni (1 at 2.33 and 2 at 2.45 Å) and 3 Pd (2 at 2.52 and 1 at 2.59 Å)"}, "lowest_mixture_of_other_formulas": [{"formula": "NiGe", "space_group": "Pnma", "share_of_atoms": 0.5, "formation_energy_eV_per_atom": -0.263, "structure_is_from": "the Materials Project"}, {"formula": "PdGe", "space_group": "Pnma", "share_of_atoms": 0.5, "formation_energy_eV_per_atom": -0.418, "structure_is_from": "the Materials Project"}], "energy_above_that_mixture_meV_per_atom": 16}, "structure": {"cell": {"a": 5.555, "b": 3.518, "c": 6.035, "beta": 90.27}, "sites": [["Ni", "2e", 0.006, 0.25, 0.3077], ["Pd", "2e", 0.5016, 0.25, 0.1954], ["Ge", "2e", 0.1706, 0.25, 0.9143], ["Ge", "2e", 0.7109, 0.25, 0.5803]], "relaxed_in": "r²SCAN", "before_relaxation": {"source": "a calculated one from the Open Quantum Materials Database", "space_group": "P2_1/m", "cell": {"a": 5.7, "b": 3.444, "c": 6.175, "beta": 90.4}, "sites": [["Ni", "2e", 0.0057, 0.25, 0.3092], ["Pd", "2e", 0.5009, 0.25, 0.1948], ["Ge", "2e", 0.1728, 0.25, 0.9179], ["Ge", "2e", 0.7097, 0.25, 0.5745]]}}, "notes_on_the_results": {"notes": ["The formation energy is relative to ferromagnetic fcc Ni, fcc Pd (ferromagnetic in r²SCAN, unlike the real metal; the moments lower that metal by about 10 meV per Pd atom) and diamond Ge.", "Another structure of this formula, one from the Materials Project in space group Pmc2_1, lies 3 meV per atom below the crystal, which counts as a tie, and has nearly the same volume.", "No lower state came from starting with parallel or opposed spins."]}, "run_times": {"relaxation_and_ground_state": ["The learned potential PET-OMat, first guess at the structure, which DFT may not use (8 atoms): 8 s on 4 vCPUs (Intel Xeon).", "r²SCAN single point, 9 runs (8 atoms): from 9 s (288 k-points, light settings) to 25 s (280 k-points, spin-polarised, light settings) on 4 vCPUs, summing to 2.4 min.", "r²SCAN single point, 5 runs: from 9 s (8 atoms, 720 k-points) to 28 s (16 atoms, 160 k-points, spin-polarised, light settings) on 16 vCPUs (AMD EPYC), summing to 85 s.", "r²SCAN relaxation, 2 runs (8 atoms, 6 steps): 13 s (320 k-points) and 14 s (720 k-points) on 16 vCPUs (AMD EPYC).", "r²SCAN single point with band energies (8 atoms, 400 k-points, bands at 497 k-points): 12 s on 16 vCPUs (AMD EPYC).", "Together these used 43 vCPU-minutes."]}}